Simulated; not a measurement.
{"formula": "As2Te3", "space_group": "C2/m", "property": "a dopant's or impurity's charge states, levels and formation energy", "of": {"defect": "interstitial Mg"}, "series": ["Guests between the atoms in As2Te3 (C2/m)", "Mg between the atoms in different crystals"], "results": {"r²SCAN+rVV10": {"method": {"name": "r²SCAN+rVV10 supercell at one k-point, searched from several starting structures in PBEsol, corrected for its size, and set against HSE06's band edges, with the energies of the states that are stable or nearly so from a larger supercell of 100 atoms at four k-points", "program": "VASP 6.6.1 for the supercells and the alignment of the band edges, and our DFT code for the host's permittivities, gap in HSE06 and competing phases, with our own scripts for the search, the relaxations and the size correction", "known_error": "As it's run here, against 10 measured levels of interstitials (all in Si or Ge), this method was 0.08 eV off on average, or 7% of the gap (18% at worst), where guessing mid-gap is 27% off. Any that it didn't find in the gap (2) count as at its edge. That passed our mark. For impurities of all sorts it missed our pass mark in Ge, since it lacked over a fifth of the levels and it often mistook the change from one guest to another: 29 levels were 24% of the gap off on average, and mostly too high. The tests of the method as it's run here weren't blind: the calculation, and our rules for which values count, were refined after results on those cases had been seen, though nothing was fitted to them. Formation energies were checked only for 8 interstitial 3d metals in Si, and were 0.43 eV (16%) from measured ones on average, and mostly too low.", "formation_energies": "They are VASP's, all lowered by 0.01 eV, which is our DFT code's difference from it on single points at a charge of +2, each with its own elements. That is because VASP's PAW files here are lighter."}, "values": {"host_band_gap_in_HSE06_eV": 0.76, "stable_charges": [2, 0], "further_charges_may_be_stable": true, "transition_levels": [{"charges": "+2/0", "above_valence_band_eV": 0.73, "below_conduction_band_eV": 0.03}], "formation_energy_with_fermi_level_at_valence_band_top_eV": {"+2": 0.39, "0": 1.85}, "formation_energy_with_fermi_level_in_mid_gap_eV": 1.15, "growth_for_these_energies": {"favours_the_defect": "most", "chemical_potentials_from_elements_at_0_K_eV": {"Mg": -2.12}, "in_equilibrium_with": ["elemental As", "solid MgTe₂ from the Materials Project"]}}, "bader_charges": {"method": "Bader's partition of r²SCAN+rVV10's density in our DFT code, on VASP's structures and spins, in units of e. They are usually much smaller than formal charges.", "by_the_cell's_charge": {"+2": {"guest": 1.61, "nearest_neighbours": [{"element": "As", "count": 2, "mean_charge": 0.2, "in_the_perfect_crystal": 0.23}, {"element": "Te", "count": 6, "mean_charge": -0.35, "in_the_perfect_crystal": -0.11}]}, "0": {"guest": 1.58, "nearest_neighbours": [{"element": "As", "count": 1, "mean_charge": -0.41, "in_the_perfect_crystal": 0.08}, {"element": "Te", "count": 3, "mean_charge": -0.5, "in_the_perfect_crystal": -0.07}]}}}, "second_code": {"method": "Our DFT code repeated the stable states in r²SCAN+rVV10 as single points on VASP's structures and spins, with its own PAW files and its own energies of the elements. It then searched each for a lower electronic state, with the spin free and the atoms held. The structures, the band edges, any change in a larger supercell and any hydrogen-like estimate are taken from the first calculation, so those aren't checked.", "levels_above_valence_band": {"(+2/0)": {"VASP_eV": 0.73, "dft_eV": 0.74, "difference_as_percent_of_the_gap": 0.5}}, "formation_energy_from_the_elements_in_mid_gap": {"VASP_eV": -0.97, "dft_eV": -0.98, "difference_as_percent": -0.9}, "search_by_charge": {"+2": "It found no state more than 0.05 eV lower.", "0": "It found no state more than 0.05 eV lower."}}}, "HSE06": {"method": {"name": "HSE06 supercell at one k-point, with the atoms relaxed from where r²SCAN+rVV10 left them after a search in PBEsol, and corrected for its size, with r²SCAN+rVV10's changes of energy in a larger supercell of 100 atoms at four k-points", "program": "Our DFT code, after the semilocal runs in VASP 6.6.1, with our own scripts for the search, the relaxations and the size correction", "known_error": "As it's run here, against 9 measured levels of interstitials (all in Si or Ge), this method was 0.13 eV off on average, or 12% of the gap (28% at worst), where guessing mid-gap is 26% off. Any that it didn't find in the gap (2) count as at its edge. That missed our pass mark, since it lacked over a fifth of the levels. It gave no value for 1 more. For impurities of all sorts it missed our pass mark in Ge, since it lacked over a fifth of the levels and it often mistook the change from one guest to another: 30 levels were 24% of the gap off on average, and mostly too high. The tests of the method as it's run here weren't blind: the calculation, and our rules for which values count, were refined after results on those cases had been seen, though nothing was fitted to them."}, "values": {"host_band_gap_eV": 0.73, "stable_charges": [2, 0], "further_charges_may_be_stable": true, "transition_levels": [{"charges": "+2/0", "above_valence_band_eV": 0.67, "below_conduction_band_eV": 0.06}]}}, "DD-RSH-CAM": {"method": {"name": "DD-RSH-CAM supercell at one k-point, with the atoms relaxed from where r²SCAN+rVV10 left them after a search in PBEsol, and corrected for its size, with r²SCAN+rVV10's changes of energy in a larger supercell of 100 atoms at four k-points", "program": "Our DFT code, after the semilocal runs in VASP 6.6.1, with our own scripts for the search, the relaxations and the size correction", "known_error": "As it's run here, against 9 measured levels of interstitials (all in Si or Ge), this method was 0.23 eV off on average, or 20% of the gap (54% at worst), and mostly too high, where guessing mid-gap is 26% off. Any that it didn't find in the gap (2) count as at its edge. That missed our pass mark, since it lacked over a fifth of the levels. It gave no value for 1 more. For impurities of all sorts it missed our pass mark in Ge, since it lacked over a fifth of the levels and it often mistook the change from one guest to another: 30 levels were 23% of the gap off on average, and mostly too high. The tests of the method as it's run here weren't blind: the calculation, and our rules for which values count, were refined after results on those cases had been seen, though nothing was fitted to them."}, "values": {"host_band_gap_eV": 0.6, "stable_charges": [2, 0], "further_charges_may_be_stable": true, "transition_levels": [{"charges": "+2/0", "above_valence_band_eV": 0.6, "below_conduction_band_eV": 0.01}]}}}, "formation_energy_from_the_elements_in_mid_gap": {"about": "The guest comes from its element at 0 K, and any atom that it replaces returns to its own, so no compound limits their chemical potentials. The Fermi level is in the middle of HSE06's gap, and each method has its own lowest charge there. The elements have r²SCAN's structures and magnetic orders in each method, but for weak moments and moves worth under 0.05 eV, and any change that r²SCAN found in a larger supercell is added in each. Unless it's noted otherwise, the r²SCAN and rev-vdW-DF2 values are VASP's, shifted by our DFT code's difference from it on single points in r²SCAN. The HSE06 value comes from the same code and supercells as its levels, with no dispersion forces. The rev-vdW-DF2 value comes from single points in VASP on r²SCAN's structures and spins, at each charge within 0.5 eV of the lowest in r²SCAN. HSE06's and rev-vdW-DF2's formation energies haven't been checked against measurements.", "r²SCAN+rVV10": {"program": "VASP, shifted towards our DFT code", "charge": 2, "energy_eV": -0.98}, "HSE06": {"program": "our DFT code", "charge": 2, "energy_eV": -0.96, "by_charge_with_fermi_level_at_valence_band_top_eV": {"+2": -1.69, "0": -0.36}}, "rev-vdW-DF2": {"program": "VASP, shifted towards our DFT code", "charge": 2, "energy_eV": -0.87}, "agreement": {"on_the_sign": "they agree", "spread_eV": 0.11, "spread_as_percent_of_the_mean_size": 12}}, "explaining_quantities": {"about": "These are for the first supercell, and the charges that came out stable, except those whose energy is only an estimate. Each functional relaxes from the last one's structure, and stops once it's predicted to gain under 8 meV more (16 in r²SCAN, after its first step), so distances may be a few hundredths of an Å off its own minimum, or still the last one's. One k-point can split bonds that should be equal, by as much as 6% for a soft centre in a narrow gap, and so a splitting of that size doesn't show a real distortion. A guest's move off its site may be false too. Orbitals are Kohn–Sham ones at the supercell's one k-point, which misses the band edges, and count from that functional's own valence-band top with no correction for the cell's charge, so they aren't transition levels. The nearest atoms needn't all be bonded.", "host_band_edges_on_r²SCAN+rVV10's_structure_with_the_mean_potentials_aligned": {"r²SCAN+rVV10": {"valence_band_top_eV": 0.0, "conduction_band_bottom_eV": 0.52}, "HSE06": {"valence_band_top_eV": -0.15, "conduction_band_bottom_eV": 0.61}}, "host_static_permittivity_in_r²SCAN_principal_values": [21.2, 119.8, 139.8], "r²SCAN+rVV10": {"moments_and_shares": "within VASP's atomic spheres", "by_charge": {"+2": {"nearest_atoms_Å": {"Te": [2.94, 2.94], "As": [3.37, 3.37]}, "largest_move_of_a_host_atom_Å": 0.23, "the_cell's_moment_μB": 0, "highest_filled_orbital": {"eV": -0.12, "percent_on_the_guest": 0}, "lowest_empty_orbital": {"eV": 0.61, "percent_on_the_guest": 0}}, "0": {"nearest_atoms_Å": {"Te": [2.76, 2.78, 2.78]}, "largest_move_of_a_host_atom_Å": 2.32, "the_cell's_moment_μB": 0, "highest_filled_orbital": {"eV": 0.04, "percent_on_the_guest": 2}, "lowest_empty_orbital": {"eV": 0.82, "percent_on_the_guest": 0}}}}, "HSE06": {"moments_and_shares": "Hirshfeld's and Voronoi's, in our DFT code", "by_charge": {"+2": {"nearest_atoms_Å": {"Te": [2.9, 2.9], "As": [3.37, 3.38]}, "largest_move_of_a_host_atom_Å": 0.2, "the_cell's_moment_μB": 0, "highest_filled_orbital": {"eV": -0.15, "percent_on_the_guest": 0}, "lowest_empty_orbital": {"eV": 0.88, "percent_on_the_guest": 1}}, "0": {"nearest_atoms_Å": {"Te": [2.77, 2.78, 2.78]}, "largest_move_of_a_host_atom_Å": 2.32, "the_cell's_moment_μB": 0, "highest_filled_orbital": {"eV": 0.01, "percent_on_the_guest": 4}, "lowest_empty_orbital": {"eV": 1.14, "percent_on_the_guest": 1}}}}, "DD-RSH-CAM": {"moments_and_shares": "Hirshfeld's and Voronoi's, in our DFT code", "by_charge": {"+2": {"nearest_atoms_Å": {"Te": [2.9, 2.91], "As": [3.36, 3.37]}, "largest_move_of_a_host_atom_Å": 0.2, "the_cell's_moment_μB": 0, "highest_filled_orbital": {"eV": -0.14, "percent_on_the_guest": 0}, "lowest_empty_orbital": {"eV": 0.75, "percent_on_the_guest": 1}}, "0": {"nearest_atoms_Å": {"Te": [2.78, 2.79, 2.79]}, "largest_move_of_a_host_atom_Å": 2.33, "the_cell's_moment_μB": 0, "highest_filled_orbital": {"eV": 0.01, "percent_on_the_guest": 4}, "lowest_empty_orbital": {"eV": 0.98, "percent_on_the_guest": 1}}}}}, "structure": {"host": {"relaxed_in": "r²SCAN+rVV10", "relaxed_by": "our DFT code", "cell": {"a": 14.613, "b": 4.022, "c": 9.989, "beta": 94.73}, "sites": [["As", "4i", 0.1175, 0, 0.4386], ["As", "4i", 0.2951, 0, 0.8586], ["Te", "4i", 0.1283, 0, 0.9679], ["Te", "4i", 0.2785, 0, 0.3361], ["Te", "4i", 0.4653, 0, 0.7121]], "starting_structure": "a measured one from the Crystallography Open Database"}, "defect_in_r²SCAN+rVV10": {"supercell_vectors_Å": [[-0.856, 0.0, 9.952], [7.307, -10.054, 0.024], [7.307, 10.054, 0.024]], "the_16_nearest_atoms_from_the_guest_by_charge_Å": {"+2": [["Te", 1.97, 2.07, -0.39], ["Te", 1.98, -2.07, -0.39], ["Te", -1.99, -2.06, 0.38], ["Te", -1.98, 2.07, 0.38], ["Te", 0.08, 0.0, 2.94], ["Te", -0.1, 0.0, -2.94], ["As", 3.03, 0.0, 1.46], ["As", -3.04, -0.01, -1.47], ["Te", 0.16, 4.0, 2.68], ["Te", 0.16, -4.0, 2.68], ["Te", -0.16, 4.0, -2.69], ["Te", -0.17, -4.0, -2.69], ["As", 1.2, 2.07, 4.23], ["As", 1.21, -2.07, 4.23], ["As", -1.21, 2.07, -4.24], ["As", -1.22, -2.07, -4.24]], "0": [["As", 0.27, -0.04, -2.54], ["Te", -2.72, 0.01, 0.47], ["Te", 1.15, 2.2, 1.25], ["Te", 1.15, -2.18, 1.28], ["Te", -1.32, -2.17, -2.58], ["Te", -1.27, 2.16, -2.61], ["As", -1.49, -2.18, 2.5], ["As", -1.44, 2.22, 2.53], ["As", 3.54, 0.01, -1.62], ["As", 0.17, -4.11, -0.24], ["Te", -0.66, 0.02, 4.08], ["As", 0.14, 4.13, -0.28], ["As", -3.65, -1.75, -1.4], ["As", -3.69, 1.91, -1.53], ["Te", 2.47, -2.04, -3.08], ["Te", 2.46, 2.01, -3.14]]}}}, "notes": {"on all the methods": ["Charges from +2 to 0 were calculated, in a supercell of 50 atoms whose images lie 10.0 Å apart. There, at one mean-value k-point, away from Γ, VASP relaxed 54 defect structures with PBEsol, and then, with r²SCAN+rVV10, the best at each charge that the defect held. A relaxation stops, often at its first step in the second functional, once it is predicted to gain under 4 meV more in the first or 8 meV in the second (16 after its first step), and that gain is counted. One that runs out of steps may have up to 50 meV left. The size correction (after Kumagai and Oba) uses a static permittivity of 21 to 140 by axis. Of the structures in PBEsol, 24 began from random places, at charges of +2 and 0, and six of these came to no usable end. Where PBEsol left other forms near the best there, the lowest few were relaxed in r²SCAN+rVV10 too. Last, two in PBEsol began from the best structure of a nearby charge. That stage found no clearly lower state that is counted. Since the first supercell's size can decide between close structures, four more of them, at charges of +2 and 0, were relaxed in r²SCAN+rVV10 in a larger one too. For the charge +2 such a structure lies 0.13 eV (17% of HSE06's gap) below the earlier choice there, and 0.06 eV below it in the first supercell. It takes that one's place in both cells. For the charge 0 such a structure lies 0.12 eV (15% of HSE06's gap) below the earlier choice there, and 0.15 eV above it in the first supercell. It takes that one's place in both cells. A structure that was replaced didn't go on to the hybrids, in which it could be the lower.", "At a charge of +2 and 0 at least one starting structure didn't settle, or moved atoms too far out for this cell, and is left out. No run was made at a negative charge, since the search stops where PBEsol shows no level of the defect's own for more electrons, so such a state isn't ruled out.", "Only its likeliest places and some random ones were calculated, so a lower one may have been missed.", "A guest that takes a host atom's site, and leaves that atom between the others, can count as this defect too, but the search often misses such forms. The values aren't compared with those of the two as separate defects, which may cost less.", "At a charge of 0 it has in effect taken one As's site in the first supercell, so the atom without a site is the host's.", "Only the nearest neighbours are listed, so longer bonds may be left out.", "Every value leaves out spin–orbit coupling, which in r²SCAN+rVV10 narrows the host's gap by 0.14 eV (26%).", "The host was relaxed with its symmetry kept. On a coarser k-mesh that both codes took, VASP's gap with the supercell's PAW files differs from our DFT code's in HSE06 by −0.042 eV (−5.5%), and in DD-RSH-CAM by −0.019 eV (−3.1%). The conduction-band bottom is set by our DFT code's gap, so depths below it from VASP's cells would change by as much against VASP's own.", "DD-RSH-CAM's share of exact exchange comes from the electronic permittivity in r²SCAN, and wasn't made self-consistent. Fitted to the screening in the random-phase approximation on r²SCAN's bands, its inverse range is 1.20 Å⁻¹.", "The search can still miss a lower structure. In 91 settled defects of a random sample, twelve further random starting structures at each charge that they held lowered the least energy at some Fermi level by over 0.1 eV in 11, in r²SCAN's first supercell. The median of those falls was 0.4 eV (17% of the gap), and the largest 1.9 eV. Counting unstable charges too, 27 of 424 states fell by over 0.1 eV. This record's values include no such further random structures.", "To scale any error here, 0.1 eV is 13% of this crystal's gap in HSE06. The tests and other runs of ours that the methods' notes cite mostly used earlier builds of the programs."], "on r²SCAN+rVV10": ["Aligned by the mean electrostatic potential, HSE06's valence-band top lies 0.15 eV below r²SCAN+rVV10's, and its conduction-band bottom 0.09 eV above r²SCAN+rVV10's, whose gap is 0.52 eV with the supercell's settings. Unless it is said below, a deep level stays put while those edges move, so its depth changes by that edge's shift.", "With r²SCAN+rVV10, VASP also relaxed the states that are stable or nearly so in a larger supercell, of 100 atoms whose images lie 14.6 Å apart, and corrected them likewise. That changed their energies by +0.06 eV at +2 and +0.14 eV at 0. In that cell they and the perfect crystal were last relaxed with four k-points in place of one, which by itself changed their energies by up to 0.01 eV. The results include those changes, while the structures are the first cell's. Any other charge takes the change of the nearest one that was repeated, or of that one's earlier structure where the larger cell chose another. Counting from the valence-band top, and with the structures that the larger cell chose, the first cell alone gave (+2/0) at 0.70 eV.", "The level (+2/0) takes more than one electron at once, but there the charge +1 lies 0.03 eV higher by a hydrogen-like estimate, so near that a negative U isn't shown.", "From its element at 0 K, whatever else that would form, it costs 2.12 eV less.", "The chemical potentials rest on energies at 0 K in r²SCAN+rVV10, by our DFT code, of the elements, the host and any competing phases, each relaxed within its symmetry and searched for lower magnetic states in small cells. Those phases were picked from lists of known and predicted crystals by earlier calculations and learned potentials' estimates, so one may have been missed. Unmeasured cells that seem to be only the host with a little of the guest weren't counted."], "on HSE06": ["Our DFT code then relaxed the perfect cell and two of the defect's structures in HSE06, on the same lattice but without dispersion forces. The perfect cell's atoms moved by up to 0.03 Å, which gained 0.08 eV, and the defect's structures were given the same moves beforehand. The valence-band top and the gap of 0.73 eV are HSE06's by our DFT code for the crystal's own cell, whose atoms were relaxed likewise, but on a k-mesh and with its symmetry kept. That narrowed the gap by 0.03 eV.", "At each structure's end our DFT code searched for a lower electronic state, with the net spin free. The atoms were held in that search, so it can miss a state that is lower only once they have moved. For the states that count it found none more than 0.03 eV lower.", "With r²SCAN+rVV10, VASP also relaxed the states that are stable or nearly so in a larger supercell, of 100 atoms whose images lie 14.6 Å apart, and corrected them likewise. That changed their energies by +0.06 eV at +2 and +0.14 eV at 0. In that cell they and the perfect crystal were last relaxed with four k-points in place of one, which by itself changed their energies by up to 0.01 eV. HSE06 wasn't run in that cell, and its energies at those charges are given the same changes. Any other charge takes the change of the nearest one that was repeated, or of that one's earlier structure where the larger cell chose another.", "As the Fermi level rises through the gap, the defect's charge goes from +2 to 0. (+2/0) lies 0.67 eV above the valence-band top and 0.06 eV below the conduction-band bottom. It takes more than one electron at once, but there the charge +1 lies 0.06 eV higher by a hydrogen-like estimate, so near that a negative U isn't shown. No negative state was found to be stable in the gap.", "Counting from the valence-band top, the study from r²SCAN+rVV10's energies, in HSE06's gap of 0.76 eV on r²SCAN's structure, has (+2/0) at 0.73 eV.", "The defect's own relaxation in HSE06 gained 0.04 eV at +2 and 0.07 eV at 0."], "on DD-RSH-CAM": ["Our DFT code then relaxed the perfect cell and two of the defect's structures in DD-RSH-CAM, on the same lattice but without dispersion forces. The perfect cell's atoms moved by up to 0.02 Å, which gained 0.01 eV, and the defect's structures were given the same moves beforehand. The valence-band top and the gap of 0.60 eV are DD-RSH-CAM's by our DFT code for the crystal's own cell, whose atoms were relaxed likewise, but on a k-mesh and with its symmetry kept. That hardly changed the gap. DD-RSH-CAM's share of exact exchange falls from 100% at short range to 3% at long range, which is the inverse of the crystal's electronic permittivity, and is half way between at 0.4 Å.", "At each structure's end our DFT code searched for a lower electronic state, with the net spin free. The atoms were held in that search, so it can miss a state that is lower only once they have moved. For the states that count it found none more than 0.03 eV lower.", "With r²SCAN+rVV10, VASP also relaxed the states that are stable or nearly so in a larger supercell, of 100 atoms whose images lie 14.6 Å apart, and corrected them likewise. That changed their energies by +0.06 eV at +2 and +0.14 eV at 0. In that cell they and the perfect crystal were last relaxed with four k-points in place of one, which by itself changed their energies by up to 0.01 eV. DD-RSH-CAM wasn't run in that cell, and its energies at those charges are given the same changes. Any other charge takes the change of the nearest one that was repeated, or of that one's earlier structure where the larger cell chose another.", "As the Fermi level rises through the gap, the defect's charge goes from +2 to 0. (+2/0) lies 0.60 eV above the valence-band top and 0.01 eV below the conduction-band bottom. It takes more than one electron at once, but there the charge +1 lies 0.00 eV higher by a hydrogen-like estimate, so near that a negative U isn't shown. No negative state was found to be stable in the gap.", "Counting from the valence-band top, the study from r²SCAN+rVV10's energies, in HSE06's gap of 0.8 eV, has (+2/0) at 0.73 eV. That puts (+2/0) 0.03 eV below HSE06's conduction-band bottom.", "At a charge of +2, it has 6 Te at 2.90 Å and 2 As at 3.36 Å.", "The defect's own relaxation in DD-RSH-CAM gained 0.02 eV at +2 and 0.03 eV at 0."]}, "run_times": ["HSE06 single point, with a search for lower states, in our DFT code (50 atoms): 332 s on 8 vCPUs (AMD EPYC).", "HSE06 relaxation, with a search for lower states, in our DFT code, 3 runs (50 to 51 atoms): 255 to 617 s each on 8 vCPUs (AMD EPYC, Intel Xeon).", "HSE06 band edges of the host in our DFT code (10 atoms): 23 s on 16 vCPUs (AMD EPYC).", "HSE06 relaxation of the host's own cell in our DFT code (10 atoms): 131 s on 8 vCPUs (Intel Xeon).", "HSE06 band edges of the host in our DFT code (10 atoms): 117 s on 8 vCPUs (Intel Xeon).", "DD-RSH-CAM single point, with a search for lower states, in our DFT code (50 atoms): 298 s on 8 vCPUs (AMD EPYC).", "DD-RSH-CAM relaxation, with a search for lower states, in our DFT code, 3 runs (50 to 51 atoms): 221 to 953 s each on 8 vCPUs (AMD EPYC, Intel Xeon).", "DD-RSH-CAM band edges of the host in our DFT code (10 atoms): 25 s on 16 vCPUs (AMD EPYC).", "DD-RSH-CAM relaxation of the host's own cell in our DFT code (10 atoms): 118 s on 8 vCPUs (Intel Xeon).", "DD-RSH-CAM band edges of the host in our DFT code (10 atoms): 53 s on 8 vCPUs (AMD EPYC).", "HSE06 single point of a reference in our DFT code (2 atoms): 17 s on 8 vCPUs (AMD EPYC).", "r²SCAN+rVV10 single point, with a search for lower states, in our DFT code, 3 runs (50 to 51 atoms): 48 to 100 s each on 8 vCPUs (AMD EPYC, Intel Xeon).", "r²SCAN+rVV10 single point of a reference in our DFT code (2 atoms): 4 s on 8 vCPUs (AMD EPYC)."]}